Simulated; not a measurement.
{"formula": "Ba5BiSbO2", "space_group": "P4/mmm", "property": "band gap", "method": {"name": "HSE06, without phonons or spin–orbit coupling, but for the values that name the coupling", "program": "dft", "known_error": "In our tests on 56 compounds of Tl, Pb or Bi, HSE06 without spin–orbit coupling missed the measured gap by 0.5 eV on average, and was usually too wide."}, "notes": ["The change that spin–orbit coupling makes to the gap is from HSE06 made self-consistent with it.", "In our tests on 16 gaps under 4 eV, HSE06 with the coupling was 0.2 eV narrower than measured on average, and it can be 1 eV narrower in an ionic crystal.", "The remaining notes are on the crystal's structure and ground state.", "The ground state's two gaps alone don't show whether spin–orbit coupling has inverted the bands."], "caution": "Some of these results are doubtful; see the notes after them.", "values": {"band_gap_eV": 0.82, "gap_type": "direct", "valence_top_at": "Γ", "conduction_bottom_at": "Γ", "least_direct_gap_eV": 0.82, "band_gap_with_spin_orbit_eV": 0.52, "least_direct_gap_with_spin_orbit_eV": 0.52}, "structure": {"cell": {"a": 5.344, "c": 10.566}, "sites": [["Ba", "1a", 0, 0, 0], ["Ba", "4i", 0, 0.5, 0.2788], ["Bi", "1d", 0.5, 0.5, 0.5], ["Sb", "1c", 0.5, 0.5, 0], ["O", "2g", 0, 0, 0.2408]], "relaxed_in": "r²SCAN+rVV10", "starting_structure": "a calculated one from the Alexandria database"}, "ground_state": {"method": "r²SCAN+rVV10", "program": "dft", "energy_above_hull_meV_per_atom": 54, "band_gap_eV": 0.57, "band_gap_with_spin_orbit_eV": 0.3, "magnetic_order": "none"}, "notes_on_the_results": {"notes": ["In so narrow a gap the coupling may have inverted the bands, which this calculation doesn't check."]}, "run_times": {"this_property": ["HSE06 single point with band energies, 3 runs (9 atoms): from 13 s (18 k-points, bands at 5 k-points) to 21 s (75 k-points, bands at 5 k-points) on 16 vCPUs (AMD EPYC), summing to 54 s.", "HSE06+SOC single point (9 atoms, 32 k-points): 81 s on 16 vCPUs (AMD EPYC).", "HSE06+SOC single point with band energies (9 atoms, 32 k-points, bands at 3 k-points): 5.3 min on 16 vCPUs (AMD EPYC).", "Together these used 2.0 vCPU-hours."]}}